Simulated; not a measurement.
{"formula": "Ca3Mg3In2Ga", "space_group": "P-62m", "property": "optical response and colour of a metal", "method": {"name": "r²SCAN", "program": "dft", "known_error": "In our tests on 21 metals, its reflectance near 633 nm missed the measured one by 4 percentage points in the median, but by 19 to 28 in copper, TiN and AuAl₂, and in an earlier test by 38 in VN."}, "notes": ["The spectrum is that of independent particles, without local fields or spin–orbit coupling. The free electrons' damping isn't calculated, but taken as 0.1 eV. The transitions between bands are smeared by 0.1 eV, and their lifetimes, which would smooth peaks and dips, are left out.", "A reflectance is a flat surface's at normal incidence, and the colour is that of its mirror reflection in daylight. They and ε are means over polarisations. The film is free-standing and has that mean ε, and the sunlight is AM1.5G. The sphere is far smaller than the wavelength, and a value for a range is a mean over photon energy. The dip is the lowest clear local minimum from 390 to 750 nm, and its place is only rough.", "The lowest plasmon is taken as the first energy at which ε₁ rises through zero with an ε₂ under 2, or under 5 if that zero is sharp. The strongest peak of energy loss can lie far higher. Over 8 eV ε₁ often grazes zero, so the plasmon can be many eV wide, and another zero could have counted. Its energy hasn't been tested against measurement."], "values": {"unscreened_plasma_energy_of_free_electrons_eV": 4.08, "least_unscreened_plasma_energy_over_polarisations_eV": 3.31, "polarisation_of_plasmon_and_onset": "along c", "lowest_plasmon_eV": 11.51, "interband_onset_eV": null, "reflectance_percent": {"450 nm": 62, "550 nm": 59, "633 nm": 66, "650 nm": 66}, "permittivity_at_633_nm": {"ε1": -10, "ε2": 18}, "dip_in_reflectance": {"wavelength_nm": 560, "reflectance_percent": 59}, "interband_ε2": {"0.5 eV": 42, "0.75 eV": 21, "1 eV": 26, "1.25 eV": 29, "1.5 eV": 32, "2 eV": 16, "3 eV": 7.7, "5 eV": 3.4}, "plasmonic_quality_−ε1/ε2_at_633_nm": 0.56, "colour_CIELAB": {"L*": 82, "a*": 3, "b*": -1, "C*": 3}, "sunlight_absorbed_by_an_opaque_piece_percent": 35, "daylight_through_a_10_nm_film_percent": 27, "width_of_hyperbolic_range_eV": 0.0, "absorption_of_a_small_sphere_in_water_um2_per_um3": {"400 to 700 nm": 19, "700 to 1350 nm": 4.7}, "mean_interband_ε2_from_800_to_2500_nm": 28}, "structure": {"cell": {"a": 7.953, "c": 4.324}, "sites": [["Ca", "3f", 0.4052, 0, 0], ["Mg", "3g", 0.7637, 0, 0.5], ["In", "2d", "1/3", "2/3", 0.5], ["Ga", "1a", 0, 0, 0]], "relaxed_in": "r²SCAN", "starting_structure": "a calculated one from the Open Quantum Materials Database"}, "ground_state": {"method": "r²SCAN", "program": "dft", "energy_above_hull_meV_per_atom": 0, "magnetic_order": "none"}, "notes_on_the_results": {"notes": ["The free electrons' plasma energy is 4.08 eV (3.3 across c and 5.3 along c). The plasmon is given for light polarised along c, where the crystal conducts best. With the transitions between bands, the lowest plasmon lies at 11.51 eV, where that polarisation's ε₁ rises through zero and ε₂, with the free electrons' part, is 0.16.", "Up to 8 eV, the mean ε₂ of the transitions between bands has a local peak of 34 at 1.4 eV. For light polarised along c, the ε₂ of the transitions between bands is already over 1 at 0.3 eV, the lowest energy that is looked at, so no onset is given. A clear window, in which it stays under 1 just above the plasmon, is looked for only where the plasmon lies under 5 eV.", "At 633 nm, depending on the polarisation, it reflects 65% across c and 70% along c, a contrast of 5 points.", "The absorption of a small sphere of it in water has no strong, clear peak between 0.5 and 5 eV, but rises to 125 μm² per μm³ by 5 eV. The sphere's plasmon needs ε₁ near −3.5 and a small ε₂.", "From 0.74 eV to 1.39 eV, ε₁ is negative for one polarisation and positive for another. But to count as hyperbolic it has to be larger in size than ε₂ in both, and no such range is 0.05 eV wide. Within that stretch it comes nearest at 0.88 eV, where ε is 15 + 28i across c and −47 + 15i along c."]}, "run_times": {"this_property": ["r²SCAN single point with independent-particle optics (9 atoms, 360 k-points, 81 empty bands, k·p interpolation between the k-points): 35 min on 4 vCPUs (AMD EPYC)."]}}